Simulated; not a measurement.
{"title": "SiH₄(g) → SiH₃* + H*, at the two atoms of one dimer (bare Si and bare Sb) on Si(001)-2×1", "sort": "dissociative adsorption", "process": "epitaxy on Si from the vapour, or its doping, pretreatment or contamination", "equation": "SiH₄(g) → SiH₃* + H*", "surface": "Si(001)-2×1: rows of dimers, eight to a cell. It is clean. The site is the two atoms of one dimer (Si and Sb), which are bare. In the equation, * marks a group on the surface.", "molecules": ["silane"], "series": [{"series": "dissociative adsorption, as the site's atoms change (reaction: SiH₄(g) → SiH₃* + H*; crystal: Si; face: (001)-2×1; cover of the other sites: none; site: the two atoms of one dimer)", "what_changes": "the site's atoms", "here": "at the two atoms of one dimer (bare Si and bare Sb)"}, {"series": "dissociative adsorption, as the reaction changes (crystal: Si; face: (001)-2×1; cover of the other sites: none; at the two atoms of one dimer (bare Si and bare Sb))", "what_changes": "the reaction", "here": "SiH₄(g) → SiH₃* + H*"}], "method": {"slab": "The slab has 7 atomic layers, and was built at the bulk's r²SCAN+rVV10 lattice constants. Its lowest two layers are held, as is the underside's ending of H. The top's reconstruction and cover were chosen, and weren't tested against others. For this record DFT relaxed all but the 64 held atoms of the slab's 144 (Si₁₁₁SbH₃₂), in a periodic cell of 15.37 by 15.37 Å at 90° (2.36 nm²) that is 25 Å high.", "dft": "Plane-wave PAW DFT in our DFT code, with a cutoff of 510 eV (around which the plane waves fade out), the single k-point (0.25, 0.25), Gaussian smearing of 0.02 eV and a dipole correction. Each gas is one molecule in a box, at the same cutoff. Structures were converged on r²SCAN+rVV10's own forces, to 0.03 eV/Å unless a doubt says otherwise, by our optimiser, in which a learned potential only chooses the next point. Each energy is then a single point with a search for lower electronic states, magnetic ones included. The values in HSE06-D3(BJ), rev-vdW-DF2 and RPBE are such single points on r²SCAN+rVV10's structures, and not those methods' own minima or saddles. RPBE has no dispersion term, so can put a state that dispersion binds, as it does a large adsorbed molecule, far too high.", "search": "Paths were searched with the potential PET-MAD (PET-MAD-S 1.6, learned from r²SCAN without spin), with D3(BJ) added. From 2 choices of reacting atoms it relaxed 228 poses with the bonds half made, tried to climb from 34 of them to saddles, and drove the bonds from 52 other starts, and found 4 paths, repeats included. The choices were of these sorts: SiH₃ goes to the Si atom and H to the Sb atom; SiH₃ goes to the Sb atom and H to the Si atom. Some of those tries were on this slab with its other bare atoms of group IV capped by H, since the potential can let them catch the fragments. A saddle from there was only a first guess on the bare slab. 2 of the lowest paths were then tried in DFT. The record gives one that runs downhill from the gas if there is one, and otherwise the lowest, preferring those without side reactions. Each saddle has a negative curvature in DFT, and was followed down on both sides. A lower path, or another reaction altogether, may exist. Any barrier between the gas and the path's start wasn't searched for in DFT.", "zero_point_terms": "They are harmonic, from the vibrations of 11 atoms at and around the reacting bonds, with all the others held. Each is for r²SCAN+rVV10's own states, and needn't suit a method whose value is between others.", "warnings": "The optimiser's points go through the program's interface for dynamics, which can warn of a trajectory's energy whenever the search jumps to an unrelated structure. A real change of electronic state at a given structure shows against its single point, and is then listed as a doubt."}, "known_errors": ["This sort of step missed our check against measurements. Against 3 measured activation energies of hydrides' and HCl's sticking on Si(001) and Ge(001), with zero-point terms added and the lowest of our mechanisms for each, r²SCAN+rVV10 was off by 0.33 eV on average (98% of their mean size), and too low in each. On the same structures the error was 0.26 eV (77%) in HSE06-D3(BJ), 0.21 eV (62%) in rev-vdW-DF2, 0.19 eV (57%) in RPBE. An apparent activation energy of sticking is only a rough measure of the saddle's energy from the gas.", "In 94 random steps of this kind, a second search with two to four times the tries found a path more than 0.1 eV lower, or one with no barrier, in 6, where barriers averaged 1.0 eV. Six slower ones hadn't ended, and neither search can find a mechanism that wasn't among its routes.", "On our structures, mostly of non-metals, VASP's single points repeated 133 of r²SCAN+rVV10's barriers to 0.008 eV on average (1% of their mean size), and 159 reaction energies to 0.012 eV (1%). A finer k-mesh moved such values by under 0.01 eV on average (under 1%), and by 0.17 eV at most.", "Energies are electronic ones, extrapolated to no smearing, with no zero-point, thermal or entropy terms and no spin–orbit coupling. They hold for this slab and coverage, and the slab's size wasn't varied for this case."], "doubts": ["Some of these results are doubtful; see the notes after them."], "reacting_bonds": {"site_and_mechanism": "SiH₃ goes to the Sb atom and H to the Si atom", "bonds_to_form": ["Si145–Sb12", "H146–Si11"], "bonds_to_break": ["Si145–H146"]}, "outcome": "One saddle was found on the path. After that the atoms had to be dragged into the product's bonding, and fell out of it when they were let go, so the path's end is no minimum.", "values": [{"quantity": "barrier, for a part of the step", "definition": "The energy of the saddle less that of the path's start.", "eV": {"r²SCAN+rVV10": 0.62, "HSE06-D3(BJ)": 0.67, "rev-vdW-DF2": 0.62, "RPBE": 0.62}, "agreement": "The slab's 3 methods with dispersion span 0.05 eV, or 8% of r²SCAN+rVV10's value.", "zero_point_term_to_add_eV": {"r²SCAN+rVV10": -0.05}}, {"quantity": "saddle's energy from the gas, for a part of the step", "definition": "The energy of the saddle less that of the reactants apart. It's negative where the saddle lies below the gas's level.", "eV": {"r²SCAN+rVV10": 0.39, "HSE06-D3(BJ)": 0.39, "rev-vdW-DF2": 0.35, "RPBE": 0.79}, "agreement": "The slab's 3 methods with dispersion agree on the sign, and span 0.04 eV, or 10% of r²SCAN+rVV10's value. RPBE, without dispersion, has the same sign as r²SCAN+rVV10.", "zero_point_term_to_add_eV": {"r²SCAN+rVV10": -0.03}}, {"quantity": "adsorption energy", "definition": "The energy of the path's start less that of the reactants apart. It's negative where the gas binds, before it reacts. Only places near the reacting sites were searched.", "eV": {"r²SCAN+rVV10": -0.22, "HSE06-D3(BJ)": -0.28, "rev-vdW-DF2": -0.28, "RPBE": 0.17}, "agreement": "The slab's 3 methods with dispersion agree on the sign, and span 0.06 eV, or 27% of r²SCAN+rVV10's value. RPBE, without dispersion, has the opposite sign to r²SCAN+rVV10.", "zero_point_term_to_add_eV": {"r²SCAN+rVV10": 0.02}}, {"quantity": "reaction energy to the lowest product found", "definition": "The same equation's energy, to the lowest product of a separate search over sites and conformers, which a learned potential proposed and DFT relaxed. No path to that product was calculated. This case's series take this value. Its route or site, before it relaxed: SiH₃ goes to the Sb atom and H to the Si atom. In it Si11 is bonded to H146, Si23, Si27 and Sb12; Sb12 is bonded to Si145, Si24, Si28 and Si11; Si145 is bonded to H148, H147, H149 and Sb12; H146 is bonded to Si11.", "eV": {"r²SCAN+rVV10": -0.77, "HSE06-D3(BJ)": -0.86, "rev-vdW-DF2": -0.68, "RPBE": -0.31}, "agreement": "The slab's 3 methods with dispersion agree on the sign, and span 0.18 eV, or 23% of r²SCAN+rVV10's value. RPBE, without dispersion, has the same sign as r²SCAN+rVV10."}], "notes": ["Where two minima follow each other on the path, the saddle between them wasn't located. They can differ in conformation or in bonding.", "No rate is given, since the barrier or the vibrations that were calculated don't support one.", "HSE06-D3(BJ)'s values are less sure, since the program warned of the surface before the step, the path's start, the saddle and intermediate 1 (dispersion reference change, gap may close)."], "states": {"about": "All of these are r²SCAN+rVV10's, unless a key names another method. An atom's number is its place in the cell, and a bonded neighbour is any atom within about 1.3 times the sum of the covalent radii, which at a saddle can be a mere contact. Energies count from the surface before the step, with any arriving gas far away. An imaginary wavenumber is from DFT's curvature along a direction that the optimiser's model gave, so its size is a lower limit. Stiff vibrations are the harmonic ones above 1300 cm⁻¹, of the atoms around the reacting bonds alone. Bader's charges are left out where their basins were doubtful, and on a slab with covalent bonds between like atoms, where their signs can mislead. Löwdin's are on another scale, and are too positive by the electrons that their orbitals miss, as their mean shows. Atoms' moments are Hirshfeld's. A slab's gap and edges are those of the whole thin slab at its k-points, surface states and underside included, so they aren't the material's own. Those points omit Γ, so they can overstate even the slab's gap, and serve only to compare states. Where a molecule has no bound empty level, its LUMO is a state of its box. The dipole is the whole cell's, and is positive where its positive end is on top.", "in_order": [{"state": "the surface before the step", "is": "a minimum", "bonded_neighbours_Å": {"Si11": "Si27 2.34, Si23 2.34, Sb12 2.65", "Sb12": "Si24 2.62, Si28 2.62, Si11 2.65"}, "loewdin_charges_e": {"Si11": 0.03, "Sb12": 0.14, "mean of all atoms": 0.04}, "moments_muB": {"cell": 1.0, "Si11": 0.58}, "gap_eV": {"r²SCAN+rVV10": 0.49, "HSE06-D3(BJ)": 0.82}, "band_edges_from_the_vacuum_eV": {"r²SCAN+rVV10": {"highest_filled": -5.18, "lowest_empty": -4.69}, "HSE06-D3(BJ)": {"highest_filled": -5.3, "lowest_empty": -4.48}}, "dipole_e_Å": -0.27}, {"state": "the arriving gas", "is": "a molecule of SiH₄", "lengths_Å": {"Si145–H146": 1.48}, "stiff_vibrations_per_cm": [2237, 2242, 2243, 2244], "bonded_neighbours_Å": {"Si145": "H148 1.48, H147 1.48, H146 1.48, H149 1.48", "H146": "Si145 1.48"}, "loewdin_charges_e": {"Si145": 0.56, "H146": -0.08, "mean of all atoms": 0.05}, "homo_lumo_gap_eV": {"r²SCAN+rVV10": 8.81, "HSE06-D3(BJ)": 9.0}}, {"state": "the path's start", "is": "a minimum", "energy_eV": -0.22, "lengths_Å": {"Si145–Sb12": 4.54, "H146–Si11": 1.84, "Si145–H146": 1.55}, "stiff_vibrations_per_cm": [1845, 2247, 2275, 2283], "bonded_neighbours_Å": {"Si11": "H146 1.84, Si23 2.32, Si27 2.32, Sb12 2.63", "Sb12": "Si28 2.62, Si24 2.62, Si11 2.63", "Si145": "H148 1.47, H149 1.48, H147 1.48, H146 1.55", "H146": "Si145 1.55, Si11 1.84"}, "loewdin_charges_e": {"Si11": 0.23, "Sb12": 0.12, "Si145": 0.66, "H146": -0.11, "mean of all atoms": 0.04}, "moments_muB": {"cell": 1.0, "Si16": 0.14, "Si3": 0.13, "Si8": 0.13}, "gap_eV": {"r²SCAN+rVV10": 0.14, "HSE06-D3(BJ)": 0.22}, "dipole_e_Å": 0.11}, {"state": "the saddle", "is": "a saddle", "energy_eV": 0.39, "lengths_Å": {"Si145–Sb12": 3.43, "H146–Si11": 1.55, "Si145–H146": 2.1}, "angles_deg": {"H146–Si145–Sb12": 81, "Si145–H146–Si11": 84}, "imaginary_wavenumber_per_cm": 466, "stiff_vibrations_per_cm": [1811, 2179, 2228, 2244], "bonded_neighbours_Å": {"Si11": "H146 1.55, Si23 2.37, Si27 2.43, Si145 2.48, Sb12 2.72", "Sb12": "Si28 2.61, Si24 2.64, Si11 2.72", "Si145": "H148 1.48, H147 1.48, H149 1.49, Si11 2.48", "H146": "Si11 1.55"}, "loewdin_charges_e": {"Si11": 0.06, "Sb12": 0.15, "Si145": 0.53, "H146": 0.0, "mean of all atoms": 0.04}, "moments_muB": {"cell": -1.0}, "gap_eV": {"r²SCAN+rVV10": 0.1, "HSE06-D3(BJ)": 0.18}, "dipole_e_Å": -0.09}, {"state": "intermediate 1", "is": "a minimum", "energy_eV": -0.51, "lengths_Å": {"Si145–Sb12": 3.65, "H146–Si11": 1.5, "Si145–H146": 3.03}, "stiff_vibrations_per_cm": [2074, 2193, 2208, 2214], "bonded_neighbours_Å": {"Si11": "H146 1.50, Si145 2.36, Si23 2.36, Si27 2.36", "Sb12": "Si28 2.57, Si24 2.58", "Si145": "H149 1.48, H147 1.48, H148 1.49, Si11 2.36", "H146": "Si11 1.50"}, "loewdin_charges_e": {"Si11": 0.09, "Sb12": 0.14, "Si145": 0.39, "H146": -0.07, "mean of all atoms": 0.04}, "moments_muB": {"cell": 1.0, "Sb12": 0.65}, "gap_eV": {"r²SCAN+rVV10": 0.48, "HSE06-D3(BJ)": 0.83}, "dipole_e_Å": -0.23, "other_bonds_since_the_reactants": "Si11–Si145 formed, and Si11–Sb12 parted"}, {"state": "the path's end", "is": "no minimum, but the point to which the atoms were dragged", "energy_eV": -0.39, "lengths_Å": {"Si145–Sb12": 3.14, "H146–Si11": 1.5, "Si145–H146": 3.05}, "other_bonds_since_the_reactants": "Si11–Si145 formed, and Si11–Sb12 parted"}]}, "structures": {"about": "Positions in Å of the reacting groups and the atoms that hold them, with the vacuum along +z. The slab is periodic in its plane, so two bonded atoms may be printed a cell apart. The minima and saddles are r²SCAN+rVV10's.", "the path's start": "Si11 8.41 7.68 14.63; Sb12 10.92 7.68 15.43; Si23 7.79 5.63 13.74; Si24 11.44 5.76 13.73; Si27 7.78 9.74 13.75; Si28 11.44 9.61 13.73; Si145 6.89 7.04 17.41; H146 7.61 7.81 16.28; H147 6.25 8.11 18.21; H148 5.91 6.15 16.76; H149 7.95 6.33 18.15", "the saddle": "Si11 8.26 7.67 14.92; Sb12 10.93 7.78 15.44; Si23 7.77 5.65 13.78; Si24 11.41 5.80 13.77; Si27 7.85 9.74 13.73; Si28 11.43 9.65 13.69; Si145 8.18 6.77 17.23; H146 7.24 8.17 15.97; H147 8.39 7.92 18.14; H148 6.83 6.19 17.38; H149 9.23 5.74 17.46"}, "notes_on_the_results": {"doubts": ["The program warned of the lowest product in HSE06-D3(BJ) (dispersion reference change, gap may close).", "By intermediate 1, Si11–Sb12 parted too. The equation doesn't show that, and the energies include it.", "Another proposed path, which might be lower, came to nothing in DFT. A fragment took another site first.", "One of the potential's lowest adsorbed complexes reacted as DFT relaxed it, by this step or another, so there may be a way with no barrier, or a deeper well before the saddle."]}, "run_times": ["relaxations with the learned potential PET-MAD and D3(BJ) (144 atoms): 79 s on 8 vCPUs (AMD EPYC).", "r²SCAN+rVV10 relaxation in our DFT code, with the learned potential PET-MAD choosing the steps, 10 runs (144 to 149 atoms): 331 to 1,499 s each on 16 vCPUs (AMD EPYC, Intel Xeon).", "r²SCAN+rVV10 single point in our DFT code, with a search for lower electronic states, 14 runs (144 to 149 atoms): 114 to 759 s each on 16 vCPUs (AMD EPYC, Intel Xeon).", "search for the step's paths with the learned potential PET-MAD and D3(BJ), 2 runs (149 to 163 atoms): 7,222 to 10,183 s each on 16 vCPUs (AMD EPYC).", "r²SCAN+rVV10 relaxation of a molecule in our DFT code, with the learned potential PET-MAD choosing the steps (5 atoms): 19 s on 8 vCPUs (AMD EPYC).", "r²SCAN+rVV10 single point of a molecule in our DFT code, with a search for lower electronic states (5 atoms): 20 s on 8 vCPUs (AMD EPYC).", "r²SCAN+rVV10 search for saddles and their ends in our DFT code, with the learned potential PET-MAD choosing the steps (149 atoms): 11,914 s on 16 vCPUs (AMD EPYC).", "rev-vdW-DF2 single point of a molecule in our DFT code, with a search for lower electronic states (5 atoms): 10 s on 8 vCPUs (AMD EPYC).", "RPBE single point of a molecule in our DFT code, with a search for lower electronic states (5 atoms): 6 s on 8 vCPUs (AMD EPYC).", "HSE06-D3(BJ) single point of a molecule in our DFT code, with a search for lower electronic states (5 atoms): 15 s on 8 vCPUs (AMD EPYC).", "rev-vdW-DF2 single point in our DFT code, with a search for lower electronic states, 2 runs (144 to 149 atoms): 135 to 271 s each on 16 vCPUs (AMD EPYC, Intel Xeon).", "RPBE single point in our DFT code, with a search for lower electronic states, 2 runs (144 to 149 atoms): 94 to 129 s each on 16 vCPUs (AMD EPYC).", "HSE06-D3(BJ) single point in our DFT code, with a search for lower electronic states, 2 runs (144 to 149 atoms): 23 to 24 s each on one H200.", "rev-vdW-DF2 single points on 3 structures in our DFT code, with a search for lower electronic states (149 atoms): 601 s on 16 vCPUs (AMD EPYC).", "RPBE single points on 3 structures in our DFT code, with a search for lower electronic states (149 atoms): 689 s on 16 vCPUs (AMD EPYC).", "HSE06-D3(BJ) single points on 3 structures in our DFT code, with a search for lower electronic states (149 atoms): 82 s on one H200.", "r²SCAN+rVV10 force constants by finite differences in our DFT code (5 atoms): 48 s on 8 vCPUs (AMD EPYC).", "r²SCAN+rVV10 force constants by finite differences in our DFT code, 4 runs (144 to 149 atoms): 1,305 to 2,909 s each on 16 vCPUs (AMD EPYC, Intel Xeon).", "search for the lowest product with the learned potential PET-MAD and D3(BJ) (149 atoms): 418 s on 16 vCPUs (AMD EPYC)."]}